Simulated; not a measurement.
{"material": "amorphous C₆₀B₁₈N₁₇H₅ at 2.467 g/cm³", "nominal_atomic_percent": {"B": 18.0, "C": 60.0, "H": 5.0, "N": 17.0}, "how_its_cells_were_made": "Learned potentials (NEPs) cooled 6 melts of about 105 atoms (starting temperature 4000 K) at 35 K/ps, at the stated density. Of several coolings of each, the amorphous one of lowest energy was annealed by the learned potential PET-MAD. The amorphous ones were 3 from NEP89. VASP, in r²SCAN+rVV10 without spin, then relaxed each glass's atoms at 0 K. Springs hindered gas molecules from forming while it was hot. The density is an input. So fast a quench leaves far more dangling bonds than a real film has, and the composition may really crystallise or unmix.", "cell": "Number 3 of 3. One cell's values scatter about the glass's.", "atoms_in_the_cell": {"B": 19, "C": 63, "H": 5, "N": 18}, "structure": {"method": "A learned potential's quench, last relaxed in r²SCAN+rVV10 by our DFT code.", "cubic_cell_side_angstrom": 9.362, "positions_angstrom": {"B": [[4.4, 5.67, 0.03], [4.25, 4.19, 3.03], [5.79, 0.16, 5.62], [7.29, 8.31, 7.2], [7.61, 5.64, 8.82], [8.38, 0.05, 2.47], [6.55, 4.73, 2.2], [6.63, 6.71, 1.11], [1.4, 0.27, 2.82], [9.21, 2.25, 3.36], [3.92, 6.37, 5.4], [0.57, 0.43, 5.51], [1.6, 2.75, 7.05], [0.48, 5.01, 8.4], [2.23, 6.82, 8.6], [5.07, 6.49, 2.76], [6.79, 2.89, 2.54], [4.19, 3.03, 9.22], [0.31, 9.02, 0.34]], "C": [[8.09, 2.21, 5.64], [8.65, 0.68, 8.99], [5.05, 1.77, 9.13], [4.84, 9.24, 1.22], [7.89, 1.85, 6.99], [5.74, 4.5, 8.12], [0.53, 3.07, 1.0], [0.7, 6.68, 1.54], [7.03, 5.59, 6.49], [7.86, 7.02, 0.12], [6.8, 2.36, 7.7], [8.64, 3.8, 0.8], [8.83, 1.29, 4.77], [1.71, 5.53, 3.84], [0.85, 1.28, 7.05], [2.81, 2.07, 3.64], [8.07, 6.37, 5.9], [3.1, 8.35, 6.19], [1.67, 4.18, 3.77], [3.39, 3.85, 5.35], [2.13, 1.6, 2.37], [3.95, 8.34, 1.87], [6.93, 4.23, 6.2], [2.36, 8.15, 4.89], [0.75, 6.25, 4.58], [3.09, 2.78, 6.39], [4.08, 7.48, 6.47], [6.36, 5.79, 7.79], [1.84, 0.1, 4.38], [0.37, 3.6, 3.95], [0.14, 8.29, 5.76], [8.91, 5.66, 5.0], [8.89, 1.18, 7.7], [7.75, 3.54, 5.31], [8.34, 7.72, 6.24], [3.37, 7.28, 4.12], [7.22, 0.61, 1.63], [4.94, 8.04, 7.56], [1.8, 0.47, 7.73], [2.74, 1.18, 4.64], [3.06, 3.5, 3.84], [6.48, 1.79, 8.94], [2.69, 8.25, 9.1], [5.92, 0.11, 2.07], [8.74, 4.32, 4.62], [6.25, 3.55, 7.23], [0.03, 7.28, 0.29], [1.99, 6.95, 1.9], [4.55, 0.47, 0.01], [1.05, 7.48, 5.09], [0.84, 2.29, 2.13], [5.69, 8.94, 3.34], [1.61, 3.28, 0.01], [2.73, 6.31, 3.12], [7.62, 1.72, 2.93], [3.1, 0.21, 7.08], [7.79, 0.57, 3.88], [3.48, 1.36, 5.97], [2.83, 7.91, 1.24], [4.51, 7.93, 3.21], [7.42, 1.0, 0.23], [5.85, 7.14, 8.37], [3.9, 8.97, 8.34]], "H": [[2.91, 4.95, 8.24], [0.12, 5.99, 2.14], [3.72, 3.09, 7.24], [2.8, 1.57, 1.52], [4.95, 1.69, 4.62]], "N": [[8.58, 4.61, 9.08], [5.98, 8.75, 6.79], [1.26, 3.82, 8.01], [6.44, 6.13, 2.42], [5.61, 3.75, 2.76], [5.41, 6.72, 0.32], [7.08, 7.89, 8.56], [6.56, 9.22, 4.36], [3.22, 5.83, 8.65], [0.32, 9.21, 1.94], [2.83, 3.07, 0.24], [4.94, 4.3, 9.17], [4.88, 1.24, 5.53], [3.97, 5.57, 2.69], [0.82, 6.41, 8.53], [3.81, 4.98, 5.75], [7.53, 3.84, 1.61], [1.61, 9.21, 8.87]]}}, "density": {"method": "It's an input.", "g_per_cm3": 2.47}, "pressure": {"method": "The static pressure at that density, in r²SCAN+rVV10 by our DFT code.", "known_error": "It was within 1.5 GPa of VASP's in 19 films. It depends on the quench, and isn't a prediction of a deposited film's stress.", "gpa": 4.0}, "thermal_conductivity": {"method": "Calculated by the harmonic theory of Allen and Feldman, in r²SCAN+rVV10 without spin, by our plane-wave PAW DFT code. That relaxed the cell's atoms again at its volume, to 0.003 eV/Å, and found its force constants by perturbation theory, at 500 eV and the k-point (¼, ¼, ¼). They were interpolated to 4×4×4 wavevectors. The long-ranged forces of the Born charges are left out in this cell, where the filled and empty levels at that k-point, which may be a defect's, lie within 0.5 eV, and the levels there are smeared by 0.05 eV. A mode's diffusivity sums its couplings to the others by the heat flux, and we gave that sum's delta function a Gaussian's standard deviation of 2.6 meV, which is four spacings of the lower half of the modes. The modes have Bose–Einstein statistics, and the structure is frozen at every temperature. Anharmonicity, the long free paths of sound waves, any electrons' heat and a film's interfaces are left out.", "known_error": "It failed its check, and can read far too low. For 17 films of silicon nitride, silicon and carbon at room temperature, it gave a median 0.7 of the measured value, and 0.4 to 1.0 for eight in ten. It told them apart no better than one constant does. Hydrogenated silicon came out at a third of the measured value, and a bulk diamond-like carbon at under a tenth. Three carbon films read 0.8 to 1.5 at room temperature, and 0.4 to 0.9 at 100 K.", "cautions": ["Some of these results are doubtful; see the notes after them."], "at_300_k_w_per_m_k": 1.6, "along_x_y_and_z_at_300_k_w_per_m_k": [1.81, 1.61, 1.37], "by_temperature_w_per_m_k": {"100 K": 0.406, "150 K": 0.73, "200 K": 1.05, "250 K": 1.35, "300 K": 1.6, "400 K": 1.97, "500 K": 2.22, "600 K": 2.39}, "notes_on_the_results": {"cautions": ["In this cell, halving or doubling the Gaussian changes the value at 100 K by 22%."]}}, "notes_on_the_results": {"remarks": ["3 of the 6 melts ended with crystallites or stacked layers, and are left out."]}, "run_times": ["r²SCAN+rVV10 relaxation, perturbation theory and Allen–Feldman sums in our DFT code (105 atoms): 345 s on 16 vCPUs (AMD EPYC)."]}